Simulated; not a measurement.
{"formula": "MgSiS3", "space_group": "P2_1/m", "property": "band gap", "method": {"name": "HSE06, without phonons or spin–orbit coupling, but for the values that name the coupling", "program": "dft", "known_error": "In our tests on 150 semiconductors to which it gave 1 to 4 eV, HSE06 missed the measured gap by 0.3 eV on average, and was up to about 1 eV too narrow in ionic ones."}, "notes": ["HSE06's band edges were sought on its k-mesh, at points where the ground state's bands lie at or near their edges, and where its own levels pointed to a narrower gap. So a place that symmetry doesn't fix is usually taken from those bands, and is only rough.", "Coordinates of k are in the reciprocal axes of the conventional cell."], "structure": {"cell": {"a": 5.985, "b": 3.513, "c": 10.283, "beta": 96.76}, "sites": [["Mg", "2e", 0.0999, 0.25, 0.1653], ["Si", "2e", 0.3228, 0.25, 0.7377], ["S", "2e", 0.1961, 0.25, 0.9208], ["S", "2e", 0.6623, 0.25, 0.7193], ["S", "2e", 0.8382, 0.25, 0.3661]], "relaxed_in": "r²SCAN+rVV10", "starting_structure": "a calculated one from the Alexandria database"}, "values": {"band_gap_eV": 3.01, "gap_type": "indirect", "valence_top_at": "Γ", "conduction_bottom_at": "zone-boundary point k = (0.5, 0, −0.5)", "least_direct_gap_eV": 3.06, "least_direct_gap_at": "near k = (0.16, 0, 0.25)", "band_gap_with_spin_orbit_eV": 3.01}, "ground_state": {"method": "r²SCAN+rVV10", "program": "dft", "energy_above_hull_meV_per_atom": 106, "band_gap_eV": 2.4, "magnetic_order": "none"}, "notes_on_the_results": {"notes": ["Spin–orbit coupling doesn't change the gap in r²SCAN on this structure, and so is taken not to change HSE06's."]}, "run_times": {"this_property": ["HSE06 single point with band energies (10 atoms, 48 k-points, bands at 1 k-point): 13 s on 16 vCPUs (AMD EPYC).", "r²SCAN single point, 2 runs (10 atoms): 7 s (48 k-points) and 12 s (180 k-points) on 4 vCPUs (AMD EPYC).", "r²SCAN single point with band energies (10 atoms, 48 k-points, bands at 109 k-points): 6 s on 16 vCPUs (AMD EPYC).", "r²SCAN single point with band energies, 2 runs (10 atoms, 48 k-points): 8 s (bands at 10 k-points) and 10 s (bands at 32 k-points) on 4 vCPUs (AMD EPYC).", "r²SCAN+SOC single point with band energies (10 atoms, 48 k-points, with a search for the band edges over many further k-points): 8 s on 16 vCPUs (AMD EPYC).", "Together these used 9.7 vCPU-minutes.", "Of these, the runs added for a study of the band edges with spin–orbit coupling (methods run: r²SCAN, r²SCAN+SOC) used 6.2 vCPU-minutes.", "A calculation may also rest on runs that weren't added for it."]}}